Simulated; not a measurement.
{"formula": "BaSm2PtO5", "space_group": "P4/mbm", "property": "band gap", "method": {"name": "HSE06, without phonons or spin–orbit coupling, but for the values that name the coupling", "program": "our DFT code", "known_error": "We have no test on such crystals, and in our tests on nine compounds of Pd, Pt or Ir without moments, none an oxide, fluoride or chloride, HSE06 missed the measured gap by 0.3 eV on average, either way."}, "notes": ["If this gap lies between the filled and the empty d levels of Pt, excitations within that shell can absorb light far below it.", "Real 4f levels can lie within the gap, and absorb light below it.", "The remaining notes are on the crystal's structure and ground state.", "Sm is calculated as trivalent, with its 4f electrons held in the core, so their moment and levels are left out. Its PAW file is pslibrary's, regenerated with an added f projector that was set by agreement with VASP.", "Sm's empty 4f level may really lie below the conduction band, and narrow the gap.", "The ground state's values with spin–orbit coupling are our DFT code's without it, plus the changes that VASP finds in r²SCAN, since our DFT code can't add it with our PAW files that hold 4f electrons in the core."], "caution": "The crystal's structure or ground state is in some doubt; see the notes after the results.", "values": {"band_gap_eV": 3.89, "gap_type": "indirect", "valence_top_at": "Z", "conduction_bottom_at": "M", "least_direct_gap_eV": 4.01, "least_direct_gap_at": "M", "band_gap_with_spin_orbit_eV": 3.75, "least_direct_gap_with_spin_orbit_eV": 3.86}, "structure": {"cell": {"a": 6.683, "c": 5.915}, "sites": [["Ba", "2a", 0, 0, 0], ["Sm", "4h", 0.1734, 0.6734, 0.5], ["Pt", "2d", 0, 0.5, 0], ["O", "2b", 0, 0, 0.5], ["O", "8k", 0.3603, 0.8603, 0.256]], "relaxed_in": "r²SCAN", "starting_structure": "a measured one from the Crystallography Open Database"}, "ground_state": {"method": "r²SCAN", "program": "our DFT code", "energy_above_hull_meV_per_atom": 0, "band_gap_eV": 2.94, "band_gap_with_spin_orbit_eV": 2.8, "magnetic_order_without_4f_moments": "none"}, "notes_on_the_results": {"notes": ["The gap with spin–orbit coupling is HSE06's, less the 0.14 eV that the coupling takes from the gap in VASP's r²SCAN on this structure. That is only an estimate, and may be too wide, since VASP's band edges weren't searched for. The least direct gap with it is estimated in the same way. The coupling can't be added in our DFT code, since our PAW files with 4f electrons in the core are only scalar-relativistic.", "The remaining notes are on the crystal's structure and ground state.", "The ground state's band edges weren't searched for again with spin–orbit coupling, so its gap with that may be too wide."]}, "run_times": {"this_property": ["Our DFT code, HSE06 single point with band energies (18 atoms, 36 k-points, bands at 6 k-points): 2.2 min on 16 vCPUs (AMD EPYC)."]}}